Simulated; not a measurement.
{"reaction": "[Cr(C₃H₄N₂)(H₂O)₅]³⁺ + C₃H₄N₂ ⇌ [Cr(C₃H₄N₂)₂(H₂O)₄]³⁺ + H₂O", "what": "Binding of C₃H₄N₂, to give Cr(III) with 2 × imidazole, at a net charge of +3", "ligand": {"name": "imidazole", "as_a_neutral_molecule": "C₃H₄N₂", "SMILES_without_its_movable_protons,_and_with_its_donors_numbered": "c1c[n-:1]c[n:2]1"}, "about": "An equilibrium in water at 25 °C and infinite dilution, of the sort that decides what wet etches, cleans and polishes dissolve and keep in solution. A complex here has one central atom, and is given in its lowest form found, with whatever number of bound waters that has. Ions and ligands are crossed to fill series, so many of these species would really precipitate, polymerise or react further, or form too slowly to be seen, and none of that is considered.", "series": ["Binding of C₃H₄N₂, to give M(III) with 2 × imidazole, at a net charge of +3", "Binding of L, with a charge of 0, to give Cr(III) with 2 × L, at a net charge of +3", "Binding of C₃H₄N₂, to give Cr(III) with n × imidazole, at a net charge of +3"], "method": {"solvent": "There are two models of the water, both inside a continuum. The fuller one gives each solute 12 explicit outer waters, beyond any that are bound to its centre. The other has no outer waters. The continuum has no hydrogen bonds, and hydrates small or highly charged ions too weakly, so without outer waters a reaction that neutralises charge is often too favourable by many powers of ten.", "structures": "The learned potential OrbMol-v2, with a cheap continuum and corrections from DFT, searched the number of bound waters, the donors, the protons' places, the shape and the conformation. The lowest forms were then relaxed in B3LYP-D4 by PySCF, in C-PCM water with SMD's radii, with def2-SVP on H to F, def2-TZVP on heavier atoms (less the main groups' f functions), and diffuse functions on N, chalcogens and halogens. They were ranked by their free energy in ωB97M-V, the main method, less 8 kJ/mol for each bound water, which is our estimate of its gain from outer waters. The lowest was given outer waters, as were any close second and any likely form with one or two more bound waters, which may last only among outer ones. The lowest of those was then taken, by that method and the potential's vibrations, or by DFT's own where those were in doubt. It's used in every method. The model with no outer waters uses the form from which that cluster was begun, which needn't be its own lowest. Except under its clusters, a species is described below as it is with no outer waters.", "outer_waters": "The learned potential searched about 250 arrangements of the outer waters on that form, and B3LYP-D4 relaxed the whole of the likeliest cluster in which the solute keeps its protons and ligands. Its vibrations are from one-sided differences of DFT's forces, less the potential's estimate of their anharmonic error. A solute X has the chemical potential of X(H₂O)₁₂, less that of (H₂O)₁₂ at a twelfth of the liquid's concentration. One minimum so stands for the liquid's many arrangements. Bound waters may come off as it relaxes, which leaves more than 12 outer ones, and those further ones are subtracted at water's own chemical potential. The solute's conformation isn't searched again among the waters, so it may keep an inner hydrogen bond that they would really open. A free ligand, or an ion with only water's ligands, usually has the mean of two or three independent searches. Any CCSD(T) value with outer waters is ωB97M-V's, plus what CCSD(T) changes in the reaction without them, in which each proton is for this counted as H₃O⁺ less H₂O. There is none if a species has another form among the waters.", "free_energies": "All methods share the terms for nuclear motion: a rigid rotor with B3LYP-D4's unscaled harmonic vibrations, from differences of its forces, with Grimme's free-rotor entropy for modes under about 100 cm⁻¹. Small imaginary wavenumbers, which waters' nearly free turns often give, count as real. The terms include the spin's multiplicity and the symmetry number, which for a complex and its clusters is that of its donors on the nearest ideal polyhedron, halved if it's chiral and its ligand isn't. A linear complex has the whole molecule's, if that is larger. Other forms, conformers and orbital degeneracy aren't counted. Solutes are at 1 mol/L, and water is the pure liquid.", "energies": "Final energies are single points by PySCF, in the def2-TZVPD basis with density fitting, in SMD's continuum of water at 25 °C, with SMD18's radii for Br and I and at least 2 Å for each metal. Elements past Kr have def2's scalar-relativistic core potentials, and there is no other relativity, no spin–orbit coupling and no counterpoise correction. The second continuum is C-PCM, with 1.2 times the van der Waals radii (1.32 Å for H, and at least 2.4 Å for metals) and no surface tensions. The values in a vacuum are on the same structures. There most ions with two or more negative charges don't bind their last electrons, which only the basis holds in. Open shells are unrestricted. Several fillings of the centre's open shell were tried where its levels lie close.", "water": "With outer waters, a water molecule's chemical potential is the step from (H₂O)₁₂ to (H₂O)₁₃, by the means of about 16 searches of each. Without them, it's that of one molecule in the continuum, at 55.34 mol/L.", "properties": "Charges, spins and Wiberg's bond orders are of ωB97M-V's orbitals in SMD, in intrinsic atomic orbitals that are built on the free atoms' Hartree–Fock orbitals. The frontier levels are that calculation's too, where the lowest empty one is often a diffuse state, and the dipole is about the centre of mass.", "tests": "Of 464 species that were searched again with twice the starts, 13 came out over 14 kJ/mol lower with outer waters, which is 2.5 powers of ten in a constant, and 13 as much higher. The largest fall was 25 kJ/mol. Of 925 searches of outer waters on ions that had several, 1 ended over 25 kJ/mol above their middle one, or the lower of two. Such a stray is left out, but wouldn't be noticed in a complex with a ligand, which nearly always has only one. In 189 reactions with no outer waters, ωB97M-V/def2-QZVPPD was 2.9 kJ/mol from the main method on average (4.2% of their free energies' mean size). In 189 reactions with no outer waters, ωB97M-V by Psi4 was 0.9 kJ/mol from the main method on average (1.3% of their free energies' mean size).", "runs": "The runs below include those on rival forms, whose warnings needn't apply to the forms that are used."}, "results": [{"model": "with 12 outer waters", "equation": "[Cr(C₃H₄N₂)(H₂O)₅]³⁺ + C₃H₄N₂ ⇌ [Cr(C₃H₄N₂)₂(H₂O)₄]³⁺ + H₂O", "known_error": "Against 553 binding constants that were measured, or follow from measured constants, ωB97M-V's values with 12 outer waters were 2.5 powers of ten off on average (50% of their mean size), with a mean error of +1.8. The other methods' average misses were: PBE0-D3(BJ) 3.3, r²SCAN-D4 2.9, CCSD(T) 2.5 (on 131). Between like-charged cases that differ only in the ion or the ligand, the 2741 changes were off by 67% of their measured mean size, and 92% of the 1754 of a power of ten or more had the right sign. Within one oxidation state, the 2708 changes were off by 67% of their measured mean size, and 92% of the 1736 of a power of ten or more had the right sign. The check of ωB97M-V, whose marks were 2 powers of ten, 50% and 85%, was missed. For the 270 with a ligand that we class, like this one, as binding by one donor, the mean error was +0.3, with a standard deviation of 1.9. For the 16 with this ion, the mean error was +0.8, with a standard deviation of 3.0. For the 24 with this ligand, the mean error was +1.0, with a standard deviation of 1.2. Too few have this case's charges to give an error for those.", "scatter": "Independent searches of one solute's outer waters scatter by about 6 kJ/mol, which here is a standard deviation of about 1.5 in the value.", "log₁₀ K of binding": {"ωB97M-V": 4.4, "PBE0-D3(BJ)": 4.3, "r²SCAN-D4": 3.7}, "agreement": "The 3 methods agree in sign, and span 0.7, or 16% of ωB97M-V's value. They share the structures and the model of the water, whose errors aren't in that spread."}, {"model": "with no outer waters", "equation": "[Cr(C₃H₄N₂)(H₂O)₅]³⁺ + C₃H₄N₂ ⇌ [Cr(C₃H₄N₂)₂(H₂O)₄]³⁺ + H₂O", "known_error": "Against 553 binding constants that were measured, or follow from measured constants, ωB97M-V's values with no outer waters were 9.3 powers of ten off on average (185% of their mean size), with a mean error of +9.3. The other methods' average misses were: PBE0-D3(BJ) 10.0, r²SCAN-D4 10.1, LC-ωPBE-D3(BJ) 10.4, CCSD(T) 9.1 (on 188). Between like-charged cases that differ only in the ion or the ligand, the 2741 changes were off by 121% of their measured mean size, and 93% of the 1754 of a power of ten or more had the right sign. Within one oxidation state, the 2708 changes were off by 120% of their measured mean size, and 93% of the 1736 of a power of ten or more had the right sign. The check of ωB97M-V, whose marks were 2 powers of ten, 50% and 85%, was missed. For the 270 with a ligand that we class, like this one, as binding by one donor, the mean error was +6.9, with a standard deviation of 5.1. For the 16 with this ion, the mean error was +14.1, with a standard deviation of 9.2. For the 24 with this ligand, the mean error was +1.2, with a standard deviation of 1.1. Too few have this case's charges to give an error for those.", "log₁₀ K of binding": {"ωB97M-V": 6.9, "PBE0-D3(BJ)": 7.5, "r²SCAN-D4": 7.0, "LC-ωPBE-D3(BJ)": 8.5}, "agreement": "The 4 methods agree in sign, and span 1.6, or 23% of ωB97M-V's value. They share the structures and the model of the water, whose errors aren't in that spread.", "in_another_continuum": {"ωB97M-V in C-PCM": 9.5}}], "free_energy's_parts_kJ_per_mol": {"ωB97M-V energy in a vacuum": -217.6, "ωB97M-V SMD solvation": 160.3, "B3LYP-D4 nuclear motion, with spin and symmetry": 18.1, "total with no outer waters": -39.2, "ωB97M-V change to the model with outer waters": 14.0, "total with 12 outer waters": -25.2}, "species": [{"species": "[Cr(C₃H₄N₂)(H₂O)₅]³⁺", "spin": "quartet", "spins_tried": ["quartet"], "ωB97M-V_⟨S²⟩": 3.765, "coordination_number": 6, "shape": "octahedral", "opposite_each_other": ["H₂O and H₂O", "H₂O and H₂O", "H₂O and ring N of C₃H₄N₂"], "bonds_to_the_centre": [{"donor": "ring N of C₃H₄N₂", "B3LYP-D4_lengths_Å": [2.004], "ωB97M-V_bond_orders": [0.47]}, {"donor": "H₂O", "B3LYP-D4_lengths_Å": [1.997, 2.0, 2.0, 2.001, 2.028], "ωB97M-V_bond_orders": [0.36, 0.36, 0.36, 0.36, 0.31]}], "ωB97M-V_charges_e": {"Cr": 1.59, "C₃H₄N₂": 0.33, "H₂O, on average": 0.22}, "ωB97M-V_spin_on_the_centre": 2.96, "the_ligands'_movable_protons_are_on": {"ring N": 1}, "most_positive_proton": {"on": "O", "ωB97M-V_charge_e": 0.455, "B3LYP-D4_bond_length_Å": 0.974}, "ωB97M-V_levels_eV": {"highest filled": -9.675, "lowest empty": -0.396}, "ωB97M-V_dipole_D": 10.91, "ωB97M-V_SMD_solvation_energy_kJ_per_mol": -1801.1, "B3LYP-D4_zero_point_energy_kJ_per_mol": 527.9, "symmetry_number": 4, "searched": {"relaxations by the learned potential": 528, "constitutions ranked by DFT": 9, "forms that DFT began to relax": 4}, "its_clusters_with_outer_waters": [{"hydrogen_bonds_given_to_the_outer_waters": 10, "hydrogen_bonds_taken_from_them": 1, "ωB97M-V_charge_on_them_e": 0.9, "B3LYP-D4_bonds_to_the_centre_Å": {"ring N of C₃H₄N₂": [2.035], "H₂O": [1.977, 1.993, 2.002, 2.009, 2.032]}, "ωB97M-V_chemical_potential_less_that_with_no_outer_waters_kJ_per_mol": -90.9}]}, {"species": "C₃H₄N₂", "spin": "singlet", "the_ligands'_movable_protons_are_on": {"ring N": 1}, "most_positive_proton": {"on": "N", "ωB97M-V_charge_e": 0.364, "B3LYP-D4_bond_length_Å": 1.018}, "ωB97M-V_most_negative_donor's_charge_e": -0.49, "ωB97M-V_levels_eV": {"highest filled": -8.855, "lowest empty": 1.302}, "ωB97M-V_dipole_D": 5.42, "ωB97M-V_SMD_solvation_energy_kJ_per_mol": -39.2, "B3LYP-D4_zero_point_energy_kJ_per_mol": 186.9, "symmetry_number": 1, "searched": {"relaxations by the learned potential": 132, "constitutions ranked by DFT": 1, "forms that DFT began to relax": 1}, "its_clusters_with_outer_waters": [{"hydrogen_bonds_given_to_the_outer_waters": 1, "hydrogen_bonds_taken_from_them": 1, "ωB97M-V_charge_on_them_e": -0.06, "ωB97M-V_chemical_potential_less_that_with_no_outer_waters_kJ_per_mol": 12.3}, {"hydrogen_bonds_given_to_the_outer_waters": 1, "hydrogen_bonds_taken_from_them": 2, "ωB97M-V_charge_on_them_e": -0.07, "ωB97M-V_chemical_potential_less_that_with_no_outer_waters_kJ_per_mol": 14.3}, {"hydrogen_bonds_given_to_the_outer_waters": 1, "hydrogen_bonds_taken_from_them": 2, "ωB97M-V_charge_on_them_e": -0.08, "ωB97M-V_chemical_potential_less_that_with_no_outer_waters_kJ_per_mol": 11.4}]}, {"species": "[Cr(C₃H₄N₂)₂(H₂O)₄]³⁺", "spin": "quartet", "spins_tried": ["quartet"], "ωB97M-V_⟨S²⟩": 3.768, "coordination_number": 6, "shape": "octahedral", "opposite_each_other": ["H₂O and H₂O", "H₂O and ring N of C₃H₄N₂", "H₂O and ring N of C₃H₄N₂"], "bonds_to_the_centre": [{"donor": "ring N of C₃H₄N₂", "B3LYP-D4_lengths_Å": [2.009, 2.01], "ωB97M-V_bond_orders": [0.46, 0.46]}, {"donor": "H₂O", "B3LYP-D4_lengths_Å": [2.008, 2.01, 2.036, 2.037], "ωB97M-V_bond_orders": [0.35, 0.34, 0.3, 0.3]}], "ωB97M-V_charges_e": {"Cr": 1.53, "C₃H₄N₂, on average": 0.32, "H₂O, on average": 0.21}, "ωB97M-V_spin_on_the_centre": 2.98, "the_ligands'_movable_protons_are_on": {"ring N": 2}, "most_positive_proton": {"on": "O", "ωB97M-V_charge_e": 0.453, "B3LYP-D4_bond_length_Å": 0.974}, "ωB97M-V_levels_eV": {"highest filled": -9.55, "lowest empty": -0.168}, "ωB97M-V_dipole_D": 9.07, "ωB97M-V_SMD_solvation_energy_kJ_per_mol": -1649.2, "B3LYP-D4_zero_point_energy_kJ_per_mol": 655.3, "symmetry_number": 2, "searched": {"relaxations by the learned potential": 220, "constitutions ranked by DFT": 4, "forms that DFT began to relax": 10}, "B3LYP-D4_harmonic_wavenumbers_cm⁻¹": "30 48 53 88 95 108 114 128 147 161 172 182 193 198 205 211 216 228 253 294 310 393 403 413 432 446 460 486 492 623 624 654 656 694 697 714 725 740 759 760 763 867 871 893 895 931 931 970 971 1076 1078 1101 1103 1139 1142 1206 1208 1280 1282 1365 1365 1463 1465 1540 1545 1585 1585 1591 1592 1595 1611 3281 3285 3292 3299 3299 3303 3587 3588 3708 3712 3717 3721 3783 3786 3794 3795", "B3LYP-D4_atoms_Å": "Cr 0.000 0.000 0.000; C -3.336 -2.032 1.518; C -2.055 -1.561 1.618; N -1.744 -0.892 0.443; C -2.816 -0.961 -0.349; N -3.787 -1.643 0.274; H -3.954 -2.599 2.208; H -1.344 -1.653 2.433; H -2.909 -0.539 -1.346; C -1.678 2.497 -2.920; C -0.903 1.437 -2.531; N -0.936 1.360 -1.147; C -1.715 2.351 -0.711; N -2.175 3.049 -1.759; H -1.915 2.898 -3.901; H -0.336 0.736 -3.134; H -1.954 2.570 0.326; O 0.217 -1.241 -1.564; O 1.765 0.915 -0.438; O -0.171 1.205 1.600; O 1.022 -1.324 1.162; H -4.708 -1.838 -0.117; H -2.792 3.858 -1.697; H 1.098 -1.286 -1.977; H -0.099 -2.157 -1.469; H 1.849 1.429 -1.260; H 2.580 0.390 -0.349; H 0.612 1.741 1.821; H -0.509 0.843 2.438; H 1.531 -0.967 1.910; H 1.595 -1.971 0.715", "its_clusters_with_outer_waters": [{"hydrogen_bonds_given_to_the_outer_waters": 9, "hydrogen_bonds_taken_from_them": 1, "ωB97M-V_charge_on_them_e": 0.77, "B3LYP-D4_bonds_to_the_centre_Å": {"ring N of C₃H₄N₂": [2.036, 2.038], "H₂O": [1.974, 2.012, 2.013, 2.016]}, "ωB97M-V_chemical_potential_less_that_with_no_outer_waters_kJ_per_mol": -73.3}], "the_first_cluster's_B3LYP-D4_atoms_Å": "Cr 0.000 0.000 0.000; C -3.242 -1.776 2.035; C -1.942 -1.353 1.948; N -1.741 -0.801 0.695; C -2.895 -0.890 0.037; N -3.817 -1.475 0.820; H -3.796 -2.257 2.836; H -1.146 -1.407 2.683; H -3.087 -0.551 -0.976; C -1.773 1.546 -3.503; C -1.039 0.607 -2.825; N -0.984 0.975 -1.492; C -1.672 2.111 -1.374; N -2.161 2.479 -2.568; H -2.047 1.628 -4.551; H -0.556 -0.292 -3.192; H -1.823 2.669 -0.454; O 0.176 -1.619 -1.182; O 1.712 0.769 -0.738; O -0.253 1.561 1.182; O 1.046 -0.953 1.431; H -4.782 -1.661 0.550; H -2.728 3.329 -2.749; H 1.063 -1.708 -1.601; H 0.005 -2.496 -0.724; H 1.631 1.693 -1.126; H 2.512 0.801 -0.127; H 0.488 2.085 1.613; H -1.077 1.653 1.737; H 1.562 -0.402 2.084; H 1.651 -1.679 1.121; O -3.702 4.779 -3.130; H -3.166 5.583 -3.228; H -4.357 5.007 -2.451; O -2.491 1.860 2.584; H -2.372 2.414 3.373; H -2.794 1.003 2.928; O 3.455 3.595 0.461; H 4.203 4.204 0.550; H 3.829 2.682 0.509; O 2.529 0.524 3.073; H 2.659 0.311 4.009; H 2.201 1.458 3.027; O 3.906 0.912 0.711; H 4.501 0.221 0.327; H 3.668 0.635 1.621; O 1.670 3.257 -1.602; H 0.830 3.692 -1.386; H 2.307 3.564 -0.914; O -0.012 -3.896 0.133; H 0.946 -3.849 0.342; H -0.119 -4.693 -0.410; O 2.573 -2.947 0.460; H 3.394 -3.203 0.907; H 2.836 -2.600 -0.415; O 1.605 2.955 2.392; H 1.228 3.687 2.939; H 2.261 3.351 1.771; O 2.820 -1.460 -2.002; H 2.976 -1.541 -2.955; H 2.595 -0.519 -1.835; O 5.327 -0.971 -0.665; H 5.635 -1.752 -0.180; H 4.558 -1.283 -1.187; O 0.525 4.949 3.925; H 0.283 4.648 4.816; H -0.298 5.309 3.558"}], "run_times": ["a search by a learned potential (OrbMol-v2, with a cheap continuum), with single points by B3LYP-D4 in C-PCM water in PySCF, 3 runs (3 to 25 atoms): 18 to 326 s each on 8 vCPUs (AMD EPYC).", "relaxation of the likeliest forms by B3LYP-D4 in C-PCM water, in PySCF, 2 runs (25 to 31 atoms): 1,082 to 1,533 s each on 16 vCPUs (AMD EPYC).", "a search by a learned potential (OrbMol-v2, with a cheap continuum), with single points and forces by B3LYP-D4 in C-PCM water in PySCF, 2 runs (25 atoms): 351 to 901 s each on 8 vCPUs (AMD EPYC, Intel Xeon).", "relaxation of the likeliest forms by B3LYP-D4 in C-PCM water, in PySCF, 2 runs (3 to 9 atoms): 17 to 33 s each on 4 vCPUs (AMD EPYC).", "vibrations by B3LYP-D4 in C-PCM water, in PySCF, 2 runs (3 to 9 atoms): 5 to 77 s each on 4 vCPUs (AMD EPYC).", "def2-TZVPD single points in PySCF, in four functionals in SMD water, and in ωB97M-V also in C-PCM and a vacuum, 4 runs (3 to 25 atoms): 11 to 1,356 s each on 4 vCPUs (AMD EPYC).", "vibrations by B3LYP-D4 in C-PCM water, in PySCF (25 atoms): 1,025 s on 16 vCPUs (AMD EPYC).", "a search of outer waters by a learned potential (OrbMol-v2, with a cheap continuum), 5 runs (45 to 67 atoms): 758 to 1,818 s each on 32 vCPUs (AMD EPYC).", "relaxation with outer waters by B3LYP-D4 in C-PCM water, in PySCF, 2 runs (61 to 67 atoms): 1,546 to 2,087 s each on 32 vCPUs (AMD EPYC, Intel Xeon).", "vibrations with outer waters by B3LYP-D4 in C-PCM water, in PySCF, 14 runs (45 to 67 atoms): 1,220 to 5,480 s each on 32 vCPUs (AMD EPYC, Intel Xeon).", "def2-TZVPD single points in PySCF, in three functionals in SMD water, 2 runs (61 to 67 atoms): 1,611 to 2,010 s each on 32 vCPUs (AMD EPYC, Intel Xeon).", "relaxation with outer waters by B3LYP-D4 in C-PCM water, in PySCF, 3 runs (45 atoms): 362 to 389 s each on 16 vCPUs (AMD EPYC, Intel Xeon).", "def2-TZVPD single points in PySCF, in three functionals in SMD water, 3 runs (45 atoms): 519 to 800 s each on 16 vCPUs (AMD EPYC, Intel Xeon).", "a search by a learned potential (OrbMol-v2, with a cheap continuum), with single points and forces by B3LYP-D4 in C-PCM water in PySCF (34 atoms): 554 s on 16 vCPUs (AMD EPYC).", "def2-TZVPD single points in PySCF, in four functionals in SMD water, and in ωB97M-V also in C-PCM and a vacuum, 3 runs (31 atoms): 1,617 to 1,702 s each on 8 vCPUs (AMD EPYC).", "vibrations by B3LYP-D4 in C-PCM water, in PySCF (31 atoms): 1,089 s on 32 vCPUs (AMD EPYC)."]}